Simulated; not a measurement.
{"formula": "RbMnUS3", "space_group": "Cmcm", "property": "magnetic ground state among collinear orders", "method": {"name": "r²SCAN+rVV10", "program": "dft", "known_error": "On compounds of Ce, Yb and the actinides in our tests, it told rightly whether a magnet has a net moment or is an antiferromagnet in 29 of 41, and gave moments to 30 of 43 that have no magnetic order. Its competing phases and elements may have used any of our builds. Put on one zero, their energies agreed within 0.13 meV per atom in nine of ten, but about one magnetic run in fifty ended in another state."}, "notes": ["The moments are spins alone, and a site's is that within a sphere whose radius is about 0.4 of its atom's shortest bond.", "A label such as S1 counts that element's sites, in the structure's order.", "The values with spin–orbit coupling rest on a further run, with no atom moved and the spins started along c. All the others leave it out. A small change in an actinide's spin doesn't show that the coupling matters little.", "A partly filled 5f shell has several states in r²SCAN, and a calculation can end in one that is up to 0.1 eV per atom above the lowest, with another gap and another ranking of the magnetic orders.", "The moments on uranium are the spins alone, without the orbital moment, which opposes the spin and is usually as large or larger. The real moments on uranium, and their order, may be quite different, or they may vanish.", "The fillings of the 5f orbitals in these states weren't compared, so some of the difference between them may not be a coupling of the spins.", "Without a U, r²SCAN+rVV10 can turn an insulating sulfide or selenide with moments into a metal, as r²SCAN did GaV₄S₈ in our tests, though most such metals had no gap in HSE06 either.", "r²SCAN+rVV10 can give a metal moments that are too large, or that the real one lacks, and can choose the wrong order."], "caution": "Some of these results are doubtful; see the notes after them.", "values": {"magnetic_order": "ferrimagnetic", "kind_of_order_is_decided_in_this_method": false, "net_moment_μB_per_formula_unit": 2.0, "magnetisation_T": 0.15, "site_moments_μB": {"Mn": 3.84, "U": -2.22, "S1": 0.07, "S2": 0.06}, "spin_polarisation_at_fermi_level_percent": -100, "whole_band_gap_of_the_insulating_spin_eV": 2.39, "with_spin_orbit": {"sizes_of_spin_moments_μB": {"Mn": 3.82, "U": 2.08}, "net_spin_moment_μB_per_formula_unit": 2.1}, "without_it_on_the_same_k_points": {"sizes_of_spin_moments_μB": {"Mn": 3.84, "U": 2.22}, "net_spin_moment_μB_per_formula_unit": 2.0}, "list_of_orders": [{"order": "the ground state's order (spins opposed in all of the Mn–U pairs at 3.45 Å, none of the Mn–Mn pairs at 4.08 Å, none of the U–U pairs at 5.44 Å and all of the Mn–U pairs at 7.14 Å)", "energy_meV_per_magnetic_atom": -131}, {"order": "spins opposed in all of the Mn–U pairs at 3.45 Å, none of the Mn–Mn pairs at 4.08 Å, none of the U–U pairs at 5.44 Å and none of the Mn–U pairs at 7.14 Å", "energy_meV_per_magnetic_atom": -131}, {"order": "spins opposed in half of the Mn–U pairs at 3.45 Å, all of the Mn–Mn pairs at 4.08 Å, all of the U–U pairs at 5.44 Å and half of the Mn–U pairs at 7.14 Å", "energy_meV_per_magnetic_atom": -76}, {"order": "parallel spins", "energy_meV_per_magnetic_atom": 0}]}, "structure": {"cell": {"a": 4.016, "b": 14.501, "c": 10.635}, "sites": [["Rb", "4c", 0, 0.2629, 0.25], ["Mn", "4c", 0, 0.5404, 0.25], ["U", "4a", 0, 0, 0], ["S", "4c", 0, 0.9463, 0.25], ["S", "8f", 0, 0.3754, 0.5613]], "relaxed_in": "r²SCAN+rVV10", "starting_structure": "a calculated one from the Alexandria database"}, "ground_state": {"method": "r²SCAN+rVV10", "program": "dft", "energy_above_hull_meV_per_atom": 14}, "notes_on_the_results": {"notes": ["By their coarse meshes of k-points, the list's energies can be several meV off.", "The polarisation is averaged over about 0.1 eV, and is negative since it favours the minority spin.", "The magnetic order is undecided, since the lowest states are too close to rank with confidence. One of them has opposed spins and no net moment, and the values are for another. Spins are opposed in all of the Mn–U pairs at 3.38 Å and in none of the Mn–Mn pairs at 4.02 Å. The pairs that S bridges at over 140° are U–S–U at 5.32 Å (147°), all parallel.", "This is the lowest state found from 12 collinear starts. The list's distances and energies, per Mn or U atom, are from rougher runs with fewer k-points, on the structure relaxed from parallel spins. With the two compared states relaxed and with the full k-points, this state lies 150 meV per Mn or U atom below parallel spins. The list leaves out further states, from −75 up.", "It is a half-metal, with its gap in the majority spin. r²SCAN puts the filled 5f levels of uranium too high and the empty ones too low, which can close a gap, and then makes its magnetic order and spin polarisation unreliable."]}}